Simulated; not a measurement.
{"formula": "Ti5Mn7", "space_group": "P-3m1", "property": "magnetic ground state among collinear orders", "method": {"name": "r²SCAN", "program": "dft", "known_error": "On metals of V to Ni other than oxides and halides in our tests, it told rightly whether a magnet has a net moment or is an antiferromagnet in 82 of 96, made strong magnets' net moments 14% too large on average, and gave moments to 13 of 22 that have no magnetic order. Its competing phases and elements may have used any of our builds. Put on one zero, their energies agreed within 0.13 meV per atom in nine of ten, but about one magnetic run in fifty ended in another state."}, "notes": ["The moments are spins alone, and a site's is that within a sphere whose radius is about 0.4 of its atom's shortest bond.", "A label such as Ti1 counts that element's sites, in the structure's order.", "The polarisation is averaged over about 0.1 eV.", "Moments that are too large can reverse the polarisation's sign, as they do in iron.", "In our tests r²SCAN made most magnetic metals' net moments too large, a few by over half. A weak moment can be several times too large, and even a large one may not be real."], "caution": "Some of these results are doubtful; see the notes after them.", "structure": {"cell": {"a": 5.081, "c": 7.693}, "sites": [["Ti", "1a", 0, 0, 0], ["Ti", "2d", "1/3", "2/3", 0.0647], ["Ti", "2d", "1/3", "2/3", 0.4388], ["Mn", "1b", 0, 0, 0.5], ["Mn", "6i", 0.1721, 0.8279, 0.7408]], "relaxed_in": "r²SCAN", "starting_structure": "a calculated one from the Materials Project"}, "values": {"magnetic_order": "ferrimagnetic", "kind_of_order_is_decided_in_this_method": true, "net_moment_μB_per_formula_unit": 7.57, "magnetisation_T": 0.51, "site_moments_μB": {"Ti1": -0.82, "Ti2": -1.11, "Ti3": -0.86, "Mn1": -2.25, "Mn2": 2.64}, "spin_polarisation_at_fermi_level_percent": 6, "list_of_orders": [{"order": "the ground state's order (spins opposed in all of the Mn1–Mn2 pairs at 2.39 Å, none of the Mn2–Mn2 pairs at 2.46 Å, all of the Mn2–Ti2 pairs at 2.87 Å and none of the Mn2–Mn2 pairs at 4.00 Å)", "energy_meV_per_magnetic_atom": 0}, {"order": "spins opposed in all of the Mn1–Mn2 pairs at 2.39 Å, 2/3 of the Mn2–Mn2 pairs at 2.46 Å, 2/3 of the Mn2–Ti2 pairs at 2.87 Å and none of the Mn2–Mn2 pairs at 4.00 Å (0.6 μB on Ti)", "energy_meV_per_magnetic_atom": 48}, {"order": "spins opposed in 5/6 of the Mn1–Mn2 pairs at 2.39 Å, 1/3 of the Mn2–Mn2 pairs at 2.46 Å, 5/6 of the Mn2–Ti2 pairs at 2.87 Å and 1/3 of the Mn2–Mn2 pairs at 4.00 Å (0.8 μB on Ti)", "energy_meV_per_magnetic_atom": 73}]}, "ground_state": {"method": "r²SCAN", "program": "dft", "energy_above_hull_meV_per_atom": 33}, "notes_on_the_results": {"notes": ["By their coarse meshes of k-points, the list's energies can be several meV off.", "Spins are opposed in all of the Mn1–Mn2 pairs at 2.39 Å and in none of the Mn2–Mn2 pairs at 2.46 Å.", "This is the lowest state found from 59 collinear starts. The list's distances and energies, per Mn, are from rougher runs with fewer k-points, on the structure relaxed from parallel spins. Some spins of a parallel start turned over by themselves, so there is no relaxed parallel state to compare with. The list leaves out further states, from +93 up."]}}